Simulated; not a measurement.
{"formula": "La3AgSnSe7", "space_group": "P6_3", "property": "dielectric response", "method": {"name": "r²SCAN perturbation theory for the field, and r²SCAN+rVV10 finite displacements for the vibrations, at 0 K", "program": "dft"}, "notes": ["The indices and the reflectance, at normal incidence, hold well below the gap and above the vibrations, and the polarisability is by Clausius and Mossotti's relation. A single permittivity is a mean over directions, and the single index and the reflectance follow from the mean electronic permittivity. The principal indices are listed lowest first, and the birefringence is their spread.", "Tensors have x along a and y in the plane of a and b, and a Born tensor is that of the atom at its site's listed position, with a row for each direction of the field. An element's sites are numbered in the structure's order.", "The listed frequencies are harmonic, at Γ and transverse, with each degenerate set given once. Stability away from Γ wasn't calculated.", "The static permittivity is for a cell that keeps its shape, so it leaves out any part from a piezoelectric strain.", "The values leave out spin–orbit coupling.", "The remaining notes are on the crystal's structure and ground state.", "r²SCAN+rVV10 puts Cu's and Ag's filled d levels too high, so such a compound's gap is typically 0.6 to 1.1 eV too narrow, and can close."], "structure": {"cell": {"a": 10.839, "c": 6.26}, "sites": [["Ag", "2a", 0, 0, 0], ["La", "6c", 0.1347, 0.3576, 0.4409], ["Sn", "2b", "1/3", "2/3", 0.8586], ["Se", "2b", "1/3", "2/3", 0.2558], ["Se", "6c", 0.0886, 0.5734, 0.6914], ["Se", "6c", 0.1037, 0.2691, 0.9628]], "relaxed_in": "r²SCAN+rVV10", "starting_structure": "a calculated one from the Materials Project"}, "values": {"static_permittivity": 16.6, "electronic_permittivity": 8.12, "ionic_permittivity": 8.5, "refractive_index": 2.85, "principal_refractive_indices": [2.849, 2.849, 2.85], "birefringence": 0.001, "reflectance_below_the_gap": 0.231, "electronic_polarisability_Å3_per_formula_unit": 53.5, "static_permittivity_tensor": [[15.9, 0, 0], [0, 15.9, 0], [0, 0, 18.0]], "electronic_permittivity_tensor": [[8.12, 0, 0], [0, 8.12, 0], [0, 0, 8.12]], "born_charges_e": [{"site": "Ag", "mean": 0.56, "tensor": [[0.62, -0.03, 0], [0.03, 0.62, 0], [0, 0, 0.43]]}, {"site": "La", "mean": 4.26, "tensor": [[3.82, -0.1, 0.4], [0.03, 4.94, 0.59], [0.23, -0.04, 4.02]]}, {"site": "Sn", "mean": 3.12, "tensor": [[2.98, 0.14, 0], [-0.14, 2.98, 0], [0, 0, 3.4]]}, {"site": "Se1", "mean": -2.2, "tensor": [[-2.07, -0.07, 0], [0.07, -2.07, 0], [0, 0, -2.45]]}, {"site": "Se2", "mean": -2.23, "tensor": [[-2.52, 0.2, 0.4], [0.27, -2.36, -0.08], [0.53, -0.05, -1.79]]}, {"site": "Se3", "mean": -2.53, "tensor": [[-3.09, -0.07, 0.1], [-0.24, -1.8, -0.16], [0, -0.14, -2.69]]}], "infrared_active_frequencies_cm-1": [31, 42, 61, 69, 81, 82, 92, 109, 112, 121, 124, 129, 136, 139, 145, 150, 168, 173, 197, 197, 229, 264], "permittivity_that_each_adds": [0.36, 0.13, 0.02, 0.03, 0.31, 0.01, 0.12, 0.04, 1.73, 0.18, 0.41, 0.45, 0.11, 0.12, 3.69, 0.26, 0.08, 0.06, 0.02, 0.02, 0.24, 0.1], "other_optical_frequencies_cm-1": [59, 65, 67, 68, 73, 75, 80, 92, 111, 113, 116, 117, 123, 128, 133, 143, 143, 160, 161, 166, 196, 198, 237, 264], "highest_polar_longitudinal_frequency_cm-1": 270}, "ground_state": {"method": "r²SCAN+rVV10", "program": "dft", "energy_above_hull_meV_per_atom": 0, "magnetic_order": "none"}, "notes_on_the_results": {"notes": ["Of the 8.50 that the ions add to the mean permittivity, 3.69 comes from the vibration at 145 cm⁻¹ (kinetic energy 65% Se and 33% La) and 1.73 from that at 112 cm⁻¹ (48% Se and 43% La). The lowest vibration that adds 0.1 or more is at 31 cm⁻¹ (81% Ag), and adds 0.36. The polar vibrations' mean frequency, weighted by what each adds and taken over inverse squares, is 95 cm⁻¹.", "The lowest optical vibration's kinetic energy is 81% Ag, and the highest one's 57% Se and 43% Sn."], "on_the_method": {"known_error": "In our tests against measurements, in r²SCAN, electronic permittivities over 5, in transition metals' compounds, were typically 16% too high (12 crystals), and static ones under 20 in those compounds were 13% off (10, mostly measured at room temperature)."}}, "run_times": {"this_property": ["r²SCAN+rVV10 finite-difference Γ-point phonons with their ground state (24 atoms, 45 k-points): 12 min on 16 vCPUs (AMD EPYC).", "r²SCAN DFPT permittivity and Born charges with their ground state (24 atoms, 45 k-points, further k-points of its own for the field's response): 2.8 min on 16 vCPUs (AMD EPYC).", "Together these used 3.9 vCPU-hours."]}}